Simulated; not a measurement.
{"formula": "Sr2AgSi3", "space_group": "Fddd", "property": "electric field gradients and quadrupole couplings", "method": {"name": "r²SCAN", "program": "dft", "known_error": "In our tests on 74 crystals, 83 quadrupole couplings of various elements lay typically 10% from the measured ones, and within 25% four times in five, though small ones can be far off."}, "notes": ["The gradients are for atoms at rest. Vzz is the tensor's principal value of largest size. A coupling is the size of eQVzz/h, for the isotope's tabulated quadrupole moment Q (Stone, IAEA, INDC(NDS)-0833, 2021). A site's number counts its element's sites in the structure's order."], "caution": "Some of these results are doubtful; see the notes after them.", "structure": {"origin_choice": 2, "cell": {"a": 8.448, "b": 14.641, "c": 18.563}, "sites": [["Sr", "16g", 0.125, 0.125, 0.0006], ["Sr", "16g", 0.125, 0.125, 0.5006], ["Ag", "16f", 0.125, 0.2919, 0.125], ["Si", "16f", 0.125, 0.4632, 0.125], ["Si", "32h", 0.1169, 0.2941, 0.8764]], "relaxed_in": "r²SCAN", "starting_structure": "a guess, made by putting other elements into another crystal's structure, and relaxing or resizing it with learned potentials"}, "values": {"sites": {"Sr1": {"Vzz_1e21_V_per_m2": -0.88, "asymmetry": 0.17, "Vzz_axis": "along c", "isotope": "87Sr", "quadrupole_coupling_size_MHz": 6.5, "highest_NQR_line_MHz": 1.08}, "Sr2": {"Vzz_1e21_V_per_m2": -0.8, "asymmetry": 0.58, "Vzz_axis": "along c", "isotope": "87Sr", "quadrupole_coupling_size_MHz": 5.88, "highest_NQR_line_MHz": 0.953}, "Ag": {"Vzz_1e21_V_per_m2": 16.1, "asymmetry": 0.03}, "Si1": {"Vzz_1e21_V_per_m2": 1.27, "asymmetry": 0.68}, "Si2": {"Vzz_1e21_V_per_m2": 1.36, "asymmetry": 0.42}}}, "ground_state": {"method": "r²SCAN", "program": "dft", "energy_above_hull_meV_per_atom": 0, "magnetic_order": "none"}, "notes_on_the_results": {"notes": ["At Ag, Si1 and Si2, a coarser mesh of k-points may change the gradient by up to a quarter, or by 0.04 × 10²¹ V/m² where it is small."]}, "run_times": {"this_property": ["r²SCAN single point with electric field gradients, 2 runs (24 atoms): 33 s (192 k-points) and 48 s (384 k-points) on 16 vCPUs (Intel Xeon)."]}}